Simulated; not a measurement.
{"material": "TaGe₂ on diamond(001)", "family": "contacts to diamond", "design": {"semiconductor": "diamond", "face": "(001)", "contact": "TaGe2", "termination": null}, "name": "TaGe₂ on diamond(001)", "semiconductor": "diamond", "semiconductor_face": "(001)", "contact": "TaGe2", "contact_structure": "CrSi₂ type", "contact_space_group": "P6_222", "spin": "none, so any magnetic order is left out", "terminating_element": null, "segregated_element": null, "method": "Periodic cells of alternating semiconductor and contact, each with two interfaces and its own orientation of the contact, which takes the strain. The learned potential PET-MAD chose each cell's endings and arrangement. Our DFT code then relaxed all but the semiconductor's middle in r²SCAN (PAW, 480 eV). A barrier joins r²SCAN's Fermi level to the bulk's HSE06 band edges through the electrostatic potential in that middle, with spin–orbit coupling in the valence edge. It and the interface energy are means of the cell's two interfaces. The interface energy is against the bulk semiconductor and the strained contact, whose strain energy is the learned potential's, at the chemical potentials given, which are in the middle of any range that is left free, and against the pure element for any added atoms. That with no reservoir has each cell at the potentials that favour it least, of those that the two crystals allow. A relaxation has settled once its forces are under 0.12 eV/Å and the next step promises under 0.03 eV, or once they are under 0.35 eV/Å and two steps have gained under 0.03 eV.", "check_against_measurements": {"summary": "This method failed its comparison with measurements on such contacts. Against published hole barriers of 38 contacts on bare or terminated diamond, it was 0.62 eV off (root mean square), and 0.31 eV too high on average. The difference between two contacts or terminations was 0.66 eV off, which ties with the 0.67 eV of predicting none. Compounds and interface energies are unchecked. That comparison came before terminated faces were made to keep their order, and a rerun of most of those cases was no better. The calculated gap is 5.30 eV, against a measured 5.47 (as quoted by Baumann and Nemanich, Journal of Applied Physics 83, 2072, 1998). So these values are this method's, and aren't known to be a real contact's.", "properties": {}}, "notes": ["with one cell, the barrier is that of the arrangement found, and another search could give a different one", "every interface is clean and at 0 K; the search lets the outer 3 to 4 Å of each crystal mix, which for a reactive metal can take up most or all of the contact, as that may be only 11 Å thick", "the search is short and can miss the lowest arrangement, and the barriers have no image lowering or band bending", "the k-mesh is shifted to leave out the zone's centre, so states at a band's very edge aren't sampled; a negative barrier means that the Fermi level lies in the band, and its size is rough", "VASP supplied the band edges' small steps from the k-mesh to the true extrema, and the spin–orbit shift"], "electron_barrier_eV": 4.08, "hole_barrier_eV": 1.21, "hse06_band_gap_eV": 5.3, "interface_energy_J_per_m2": 4.26, "interface_energy_with_no_reservoir_J_per_m2": 4.44, "values_are": "means over the cells", "cells_without_a_result": 0, "barrier_standard_error_eV": 0.14, "barrier_standard_error_is": "from the 0.14 eV by which such a contact's cells usually scatter", "chemical_potentials_against_the_elements_eV": {"C": 0.0, "Ta": -0.3, "Ge": -0.15}, "cells": [{"contact_face": "(10-11)", "contact_strains_percent": [1.3, -5.6], "area_angstrom2": 38.0, "formula": "C120Ge18Ta12", "electron_barrier_eV": 4.08, "hole_barrier_eV": 1.21, "interface_energy_J_per_m2": 4.26, "k_mesh": [6, 4, 1], "largest_force_eV_per_angstrom": 0.314, "relaxation_settled": true, "thickest_mixed_layer_angstrom": 0.0, "contact_atoms": 30, "contact_atoms_over_3.6_angstrom_from_the_semiconductors": 17, "structure_from_the_learned_potential": {"lattice_angstrom": [[-5.035, 0.0, 0.0], [-2.518, -7.553, 0.0], [-0.382, 2.58, 31.305]], "species": ["Ge", "Ge", "Ge", "Ge", "Ge", "Ta", "Ta", "Ta", "C", "C", "C", "C", "C", "C", "C", "C", "C", "C", "C", "C", "C", "C", "C", "C", "C", "C", "C", "C", "C", "C", "C", "C", "C", "C", "C", "C", "C", "C", "C", "C", "C", "C", "C", "C", "C", "C", "C", "C", "C", "C", "C", "C", "C", "C", "C", "C", "C", "C", "C", "C", "C", "C", "C", "C", "C", "C", "C", "C", "C", "C", "C", "C", "C", "C", "C", "C", "C", "C", "C", "C", "C", "C", "C", "C", "C", "C", "C", "C", "C", "C", "C", "C", "C", "C", "C", "C", "C", "C", "C", "C", "C", "C", "C", "C", "C", "C", "C", "C", "C", "C", "C", "C", "C", "C", "C", "C", "C", "C", "C", "C", "C", "C", "C", "C", "C", "C", "C", "C", "Ta", "Ge", "Ta", "Ta", "Ge", "Ge", "Ge", "Ge", "Ge", "Ta", "Ta", "Ta", "Ge", "Ge", "Ge", "Ge", "Ge", "Ge", "Ta", "Ta", "Ta", "Ge"], "cartesian_positions_angstrom": [[-1.727, -3.86, -13.69], [-0.68, -1.154, -13.211], [-3.089, -5.986, -13.101], [-4.072, -3.272, -12.412], [-3.382, -0.408, -12.068], [-5.542, -5.367, -11.923], [-1.372, -2.767, -11.022], [-3.542, -7.318, -10.903], [-2.488, -1.3, -9.857], [-5.071, -1.323, -9.839], [-5.063, -4.233, -9.732], [-5.038, -5.848, -9.723], [-2.51, -4.221, -9.713], [-2.486, -5.829, -9.707], [-3.779, -1.286, -9.047], [-3.782, -3.871, -8.935], [-1.258, -1.277, -8.925], [-6.288, -6.205, -8.892], [-3.773, -6.198, -8.867], [-6.305, -3.884, -8.861], [-6.297, -7.542, -8.087], [-3.764, -2.554, -8.084], [-1.252, -2.568, -8.017], [-3.778, -7.53, -8.02], [-3.769, -5.023, -7.911], [-6.286, -5.059, -7.887], [-7.548, -7.546, -7.15], [-2.513, -2.535, -7.146], [-2.525, -0.002, -7.156], [-5.024, -2.531, -7.148], [-2.512, -5.04, -7.049], [-5.026, -5.041, -7.053], [-5.027, -1.262, -6.257], [-2.524, -1.265, -6.256], [-2.511, -6.308, -6.207], [-5.036, -6.315, -6.215], [-5.025, -3.774, -6.214], [-2.519, -3.772, -6.208], [-1.257, -1.265, -5.358], [-3.775, -1.262, -5.348], [-6.288, -6.303, -5.325], [-3.776, -6.311, -5.331], [-1.252, -3.767, -5.335], [-3.774, -3.771, -5.327], [-1.259, -0.007, -4.451], [-3.777, -5.04, -4.445], [-6.294, -7.557, -4.447], [-6.294, -5.033, -4.445], [-1.259, -2.522, -4.452], [-3.776, -2.522, -4.447], [-5.036, -5.036, -3.561], [-5.036, -2.518, -3.561], [-2.518, -5.036, -3.561], [-2.518, -2.518, -3.561], [-2.518, 0.0, -3.561], [0.0, 0.0, -3.561], [-5.036, -3.777, -2.67], [-5.036, -1.259, -2.67], [-2.518, -3.777, -2.67], [-2.518, -1.259, -2.67], [-5.036, -6.294, -2.67], [-2.518, -6.294, -2.67], [-3.777, -6.294, -1.78], [-3.777, -3.777, -1.78], [-6.294, -6.294, -1.78], [-6.294, -3.777, -1.78], [-1.259, -1.259, -1.78], [-3.777, -1.259, -1.78], [-3.777, -5.036, -0.89], [-3.777, -2.518, -0.89], [-6.294, -5.036, -0.89], [-1.259, -2.518, -0.89], [-1.259, 0.0, -0.89], [-3.777, 0.0, -0.89], [-2.518, -7.553, 0.0], [-2.518, -5.036, 0.0], [-5.036, -7.553, 0.0], [-5.036, -5.036, 0.0], [-5.036, -2.518, 0.0], [-2.518, -2.518, 0.0], [-2.518, -6.294, 0.89], [-2.518, -3.777, 0.89], [-5.036, -6.294, 0.89], [-5.036, -3.777, 0.89], [-5.036, -1.259, 0.89], [-2.518, -1.259, 0.89], [-3.777, -1.259, 1.78], [-6.294, -6.294, 1.78], [-1.259, -1.259, 1.78], [-3.777, -6.294, 1.78], [-3.777, -3.777, 1.78], [-1.259, -3.777, 1.78], [-6.294, -7.553, 2.67], [-6.294, -5.036, 2.67], [-3.777, -7.553, 2.67], [-3.777, -5.036, 2.67], [-3.777, -2.518, 2.67], [-1.259, -2.518, 2.67], [-2.518, -2.518, 3.561], [-5.036, -7.553, 3.561], [-5.036, -2.518, 3.561], [-2.518, -7.553, 3.561], [-2.518, -5.036, 3.561], [-5.036, -5.036, 3.561], [-5.039, -3.775, 4.391], [-2.518, -3.776, 4.396], [-2.517, -1.27, 4.477], [-5.033, -1.265, 4.478], [-2.522, -6.288, 4.488], [-5.05, -6.288, 4.487], [-3.784, -3.774, 5.216], [-6.29, -3.788, 5.249], [-1.259, -1.268, 5.368], [-3.788, -6.261, 5.374], [-3.774, -1.286, 5.395], [-6.303, -6.284, 5.424], [-3.786, -4.936, 6.181], [-3.776, -2.615, 6.195], [-1.258, -2.617, 6.224], [-6.293, -4.935, 6.257], [-3.79, -7.533, 6.291], [-3.775, -0.039, 6.366], [-2.559, -4.58, 7.011], [-2.544, -2.972, 7.041], [-4.999, -2.966, 7.043], [-5.006, -4.628, 7.072], [-0.042, -0.033, 7.172], [-2.494, 0.004, 7.21], [-1.278, -1.518, 8.345], [-2.491, -6.058, 8.537], [-3.88, -3.697, 8.914], [-5.045, -6.348, 9.082], [-3.802, -1.077, 9.648], [-1.374, -3.621, 10.11], [-1.066, -0.391, 10.775], [-4.675, -4.971, 11.338], [-3.423, -2.139, 11.943], [-6.069, -7.145, 12.035], [-2.177, -4.245, 12.64], [-1.024, -1.353, 13.269], [-3.494, -6.369, 13.175], [-4.725, -3.527, 13.742], [-3.511, -0.684, 14.42], [-5.996, -5.683, 14.461], [-2.202, -2.809, 15.097], [-3.544, -7.492, 15.603], [-3.553, -4.93, 15.692], [-4.736, -2.084, 16.3], [-6.079, -6.78, 16.857], [-6.032, -4.214, 16.91]]}, "structure_relaxed_in_r2scan": {"lattice_angstrom": [[-5.035, 0.0, 0.0], [-2.518, -7.553, 0.0], [-0.638, 2.483, 31.193]], "species": ["Ge", "Ge", "Ge", "Ge", "Ge", "Ta", "Ta", "Ta", "C", "C", "C", "C", "C", "C", "C", "C", "C", "C", "C", "C", "C", "C", "C", "C", "C", "C", "C", "C", "C", "C", "C", "C", "C", "C", "C", "C", "C", "C", "C", "C", "C", "C", "C", "C", "C", "C", "C", "C", "C", "C", "C", "C", "C", "C", "C", "C", "C", "C", "C", "C", "C", "C", "C", "C", "C", "C", "C", "C", "C", "C", "C", "C", "C", "C", "C", "C", "C", "C", "C", "C", "C", "C", "C", "C", "C", "C", "C", "C", "C", "C", "C", "C", "C", "C", "C", "C", "C", "C", "C", "C", "C", "C", "C", "C", "C", "C", "C", "C", "C", "C", "C", "C", "C", "C", "C", "C", "C", "C", "C", "C", "C", "C", "C", "C", "C", "C", "C", "C", "Ta", "Ge", "Ta", "Ta", "Ge", "Ge", "Ge", "Ge", "Ge", "Ta", "Ta", "Ta", "Ge", "Ge", "Ge", "Ge", "Ge", "Ge", "Ta", "Ta", "Ta", "Ge"], "cartesian_positions_angstrom": [[-1.73, -3.892, -13.753], [-0.731, -1.149, -13.207], [-3.074, -5.999, -13.114], [-4.175, -3.258, -12.572], [-3.459, -0.462, -11.925], [-5.524, -5.363, -11.887], [-1.352, -2.764, -11.035], [-3.547, -7.287, -10.904], [-2.48, -1.298, -9.869], [-5.077, -1.342, -9.859], [-5.079, -4.207, -9.721], [-5.034, -5.833, -9.718], [-2.509, -4.2, -9.73], [-2.495, -5.822, -9.711], [-3.778, -1.279, -9.051], [-3.78, -3.864, -8.938], [-1.26, -1.261, -8.923], [-6.289, -6.199, -8.9], [-3.775, -6.179, -8.855], [-6.306, -3.867, -8.845], [-6.296, -7.538, -8.102], [-3.773, -2.544, -8.105], [-1.261, -2.544, -8.02], [-3.778, -7.528, -8.031], [-3.778, -5.014, -7.902], [-6.294, -5.044, -7.89], [-7.546, -7.545, -7.16], [-2.526, -2.53, -7.157], [-2.525, 0.009, -7.162], [-5.026, -2.529, -7.16], [-2.517, -5.031, -7.048], [-5.038, -5.029, -7.048], [-5.026, -1.262, -6.267], [-2.523, -1.259, -6.267], [-2.52, -6.306, -6.213], [-5.038, -6.306, -6.212], [-5.025, -3.76, -6.208], [-2.526, -3.762, -6.209], [-1.257, -1.266, -5.366], [-3.774, -1.255, -5.357], [-6.296, -6.3, -5.33], [-3.778, -6.317, -5.326], [-1.259, -3.761, -5.335], [-3.775, -3.762, -5.32], [-1.259, -0.016, -4.451], [-3.777, -5.037, -4.449], [-6.294, -7.553, -4.451], [-6.294, -5.03, -4.448], [-1.259, -2.515, -4.451], [-3.777, -2.508, -4.447], [-5.036, -5.036, -3.561], [-5.036, -2.518, -3.561], [-2.518, -5.036, -3.561], [-2.518, -2.518, -3.561], [-2.518, 0.0, -3.561], [0.0, 0.0, -3.561], [-5.036, -3.777, -2.67], [-5.036, -1.259, -2.67], [-2.518, -3.777, -2.67], [-2.518, -1.259, -2.67], [-5.036, -6.294, -2.67], [-2.518, -6.294, -2.67], [-3.777, -6.294, -1.78], [-3.777, -3.777, -1.78], [-6.294, -6.294, -1.78], [-6.294, -3.777, -1.78], [-1.259, -1.259, -1.78], [-3.777, -1.259, -1.78], [-3.777, -5.036, -0.89], [-3.777, -2.518, -0.89], [-6.294, -5.036, -0.89], [-1.259, -2.518, -0.89], [-1.259, 0.0, -0.89], [-3.777, 0.0, -0.89], [-2.518, -7.553, 0.0], [-2.518, -5.036, 0.0], [-5.036, -7.553, 0.0], [-5.036, -5.036, 0.0], [-5.036, -2.518, 0.0], [-2.518, -2.518, 0.0], [-2.518, -6.294, 0.89], [-2.518, -3.777, 0.89], [-5.036, -6.294, 0.89], [-5.036, -3.777, 0.89], [-5.036, -1.259, 0.89], [-2.518, -1.259, 0.89], [-3.777, -1.259, 1.78], [-6.294, -6.294, 1.78], [-1.259, -1.259, 1.78], [-3.777, -6.294, 1.78], [-3.777, -3.777, 1.78], [-1.259, -3.777, 1.78], [-6.294, -7.553, 2.67], [-6.294, -5.036, 2.67], [-3.777, -7.553, 2.67], [-3.777, -5.036, 2.67], [-3.777, -2.518, 2.67], [-1.259, -2.518, 2.67], [-2.518, -2.518, 3.561], [-5.036, -7.553, 3.561], [-5.036, -2.518, 3.561], [-2.518, -7.553, 3.561], [-2.518, -5.036, 3.561], [-5.036, -5.036, 3.561], [-5.032, -3.775, 4.394], [-2.516, -3.777, 4.4], [-2.521, -1.267, 4.484], [-5.036, -1.27, 4.479], [-2.513, -6.286, 4.484], [-5.034, -6.288, 4.485], [-3.781, -3.774, 5.239], [-6.282, -3.791, 5.243], [-1.256, -1.264, 5.372], [-3.774, -6.261, 5.374], [-3.787, -1.28, 5.41], [-6.294, -6.289, 5.417], [-3.772, -4.942, 6.198], [-3.78, -2.612, 6.223], [-1.25, -2.624, 6.201], [-6.28, -4.949, 6.235], [-3.791, -7.52, 6.282], [-3.799, -0.034, 6.366], [-2.518, -4.593, 7.004], [-2.534, -2.978, 7.051], [-5.01, -2.977, 7.065], [-5.002, -4.649, 7.081], [-0.068, -0.025, 7.212], [-2.508, 0.02, 7.165], [-1.336, -1.57, 8.279], [-2.451, -5.848, 8.572], [-4.015, -3.588, 9.083], [-4.999, -6.365, 8.934], [-3.912, -0.98, 9.557], [-1.498, -3.067, 10.402], [-1.226, -0.342, 10.656], [-5.041, -4.97, 11.21], [-3.87, -2.178, 11.818], [-6.236, -7.164, 11.934], [-2.456, -4.243, 12.603], [-1.342, -1.481, 13.041], [-3.763, -6.424, 13.033], [-4.984, -3.609, 13.68], [-3.772, -0.745, 14.3], [-6.254, -5.757, 14.362], [-2.445, -2.877, 15.022], [-3.819, -7.597, 15.43], [-3.775, -5.022, 15.589], [-4.992, -2.172, 16.178], [-6.344, -6.886, 16.752], [-6.318, -4.32, 16.858]]}}], "notes_on_the_results": {"notes": ["the search could add or remove atoms at the chemical potentials given, as if from a reservoir, and the interface energy includes what that gained; had the two crystals been their only source, with pure elements left over, the same cells would give 4.44 J/m², or less if those elements reacted in turn"]}, "run_times": ["structure search with the learned potential PET-MAD (150 atoms): 1,279 s on 16 vCPUs (AMD EPYC).", "r²SCAN relaxation in our DFT code (150 atoms): 273 s on 16 vCPUs (AMD EPYC).", "r²SCAN single point in our DFT code (150 atoms): 228 s on 16 vCPUs (AMD EPYC)."]}